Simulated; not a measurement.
{"formula": "MgGa2O4", "space_group": "R3m", "property": "refractive index and optical absorption", "method": {"name": "r²SCAN by independent particles, moved to HSE06's gap, without excitons, local fields, phonons or spin–orbit coupling", "program": "dft", "known_error": "In our tests on 54 crystals with direct gaps over 1.2 eV, it missed the refractive index measured below the gap by 3% on average, while Abbe numbers were about a quarter too high, and absorption near the edge was often only half the measured."}, "notes": ["The remaining notes are on the crystal's structure and ground state.", "The gap in r²SCAN is typically 20 to 30% too narrow, by our tests."], "caution": "The crystal's structure or ground state is in some doubt; see the notes after the results.", "structure": {"cell": {"a": 5.879, "c": 14.365}, "sites": [["Mg", "3a", 0, 0, 0], ["Mg", "3a", 0, 0, 0.377], ["Ga", "3a", 0, 0, 0.6184], ["Ga", "9b", 0.1707, 0.8293, 0.8304], ["O", "3a", 0, 0, 0.2402], ["O", "3a", 0, 0, 0.7531], ["O", "9b", 0.1544, 0.8456, 0.0893], ["O", "9b", 0.1753, 0.8247, 0.5762]], "relaxed_in": "r²SCAN", "starting_structure": "a calculated one from the Materials Project"}, "values": {"refractive_index_at_long_wavelengths": 1.82, "electronic_permittivity": 3.32, "refractive_index_at_589_nm": 1.85, "refractive_index_at_589_nm_by_polarisation": {"across c": 1.85, "along c": 1.84}, "birefringence_at_long_wavelengths": 0.016, "birefringence_at_589_nm": 0.016, "abbe_number": 45, "onset_of_direct_absorption_at_1_per_μm_eV": 4.55, "onset_above_band_gap_eV": 0.19, "onset_of_direct_absorption_at_10_per_μm_eV": 5.53, "direct_absorption_at_589_nm_per_μm": 0, "efficiency_of_an_ideal_solar_cell_0.5_μm_thick_by_direct_absorption_percent": 0.0}, "measured": ["Measured on MgGa2O4 (spinel, Fd-3m): refractive index 1.88 (single crystal, at 600 nm, ellipsometry).", "Measured on MgGa2O4 (spinel, Fd-3m): refractive index 2 (single crystal, at 300 nm, ellipsometry).", "Measured on MgGa2O4 (spinel, Fd-3m): refractive index 1.869 (single crystal, at 800 nm, ellipsometry)."], "ground_state": {"method": "r²SCAN", "program": "dft", "energy_above_hull_meV_per_atom": 33, "magnetic_order": "none"}, "notes_on_the_results": {"notes": ["Every transition is moved up by 1.05 eV, which makes the least direct gap 4.36 eV, as in HSE06. That is also its band gap.", "The transition across r²SCAN's least direct gap, at Γ, is forbidden or nearly so: its Kane energy 2|p|²/m is under 0.01 eV. The first transition at that point whose mean Kane energy is 1 eV or more lies 0.16 eV higher.", "The polarisations' onsets lie close together: their spread, from where one reaches 1 per μm to where all do, is 0.05 eV.", "Up to 11 eV, the mean ε₂, smoothed, has a peak of 4.2 at 10.7 eV.", "The onsets share the error of HSE06's gap. In our tests on crystals other than halides to which it gave 4 to 6 eV, HSE06 missed 14 measured band gaps by 0.4 eV on average, nearly always too narrow, and 28 edges of absorption by as much, either way.", "The remaining notes are on the crystal's structure and ground state.", "The crystal lies 33 meV per atom above another structure of this formula, one from OQMD in space group P4_122."]}, "run_times": {"this_property": ["HSE06 single point with band energies (14 atoms, 50 k-points, bands at 4 k-points): 23 s on 16 vCPUs (AMD EPYC).", "r²SCAN single point with independent-particle optics, 2 runs (14 atoms, 5×5×5 k-mesh): 16 s (1 k-point for the optics, 21 empty bands) and 4.9 min (36 empty bands) on 4 vCPUs (AMD EPYC).", "Together these used 27 vCPU-minutes."]}}